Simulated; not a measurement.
{"formula": "C4H14Br4N2Pb", "space_group": "P-1", "property": "surface energy and band edges", "of": {"face": "(1 1 2)", "termination": "2 Br, with H7Br at 0.76 Å beneath it as cut"}, "method": {"name": "r²SCAN+rVV10 on a slab, with HSE06 for the band edges that are marked so", "program": "dft", "known_error": "In our tests on ten faces, ionisation energies were on average 0.4 eV off in HSE06 and 0.8 in r²SCAN, and up to 1.1 and 1.7 too low (MgO), and seven faces' affinities 0.3 and 0.4 eV off on average, and up to 0.9 and 1.2; the surface energy is untested."}, "notes": ["Layers, chains or molecules can stay where the learned potential left them, with forces under the limit, so the outer atoms' moves are unsure.", "The slab is bare and stoichiometric. A learned potential (PET-OMat) chose its cut and starting positions, from which r²SCAN+rVV10 relaxed it, with its middle held. A reconstruction may have been missed.", "The remaining notes are on the crystal's structure and ground state.", "Without spin–orbit coupling, the gap in r²SCAN+rVV10 of a halide of Tl or Pb is typically about 10% too narrow.", "With spin–orbit coupling a gap in r²SCAN+rVV10 is usually too narrow, so it needn't be nearer the real one than the gap without."], "caution": "Some of these results are doubtful; see the notes after them.", "structure": {"cell": {"a": 7.983, "b": 8.365, "c": 10.508, "alpha": 78.48, "beta": 70.29, "gamma": 89.08}, "sites": [["N", "2i", 0.0865, 0.4929, 0.7442], ["N", "2i", 0.3509, 0.9966, 0.2641], ["H", "2i", 0.0285, 0.4693, 0.2754], ["H", "2i", 0.0743, 0.3673, 0.7712], ["H", "2i", 0.0918, 0.5397, 0.8263], ["H", "2i", 0.1325, 0.734, 0.5108], ["H", "2i", 0.2127, 0.8001, 0.6296], ["H", "2i", 0.2217, 0.947, 0.2948], ["H", "2i", 0.2583, 0.4647, 0.551], ["H", "2i", 0.3443, 0.1209, 0.2342], ["H", "2i", 0.3631, 0.5318, 0.6574], ["H", "2i", 0.3624, 0.034, 0.4509], ["H", "2i", 0.4268, 0.9515, 0.1797], ["H", "2i", 0.4495, 0.7097, 0.3589], ["H", "2i", 0.4291, -0.0092, 0.6744], ["H", "2i", 0.4734, 0.2394, 0.5163], ["Pb", "1a", 0, 0, 0], ["Pb", "1e", 0.5, 0.5, 0], ["C", "2i", 0.2419, 0.7231, 0.5525], ["C", "2i", 0.2495, 0.5471, 0.6211], ["C", "2i", 0.4202, 0.7817, 0.4395], ["C", "2i", 0.4324, 0.9623, 0.3748], ["Br", "2i", 0.0635, 0.1137, 0.6966], ["Br", "2i", 0.2138, 0.7077, 0.9406], ["Br", "2i", 0.2925, 0.3885, 0.3002], ["Br", "2i", 0.3343, 0.206, 0.9478]], "relaxed_in": "r²SCAN+rVV10", "starting_structure": "a measured one from the Crystallography Open Database", "slab": {"atoms": 250, "thickness_A": 22.8, "surface_cell": {"a": 11.47, "b": 12.43, "gamma": 96.8}}}, "values": {"surface_energy_J_per_m2": 0.24, "ionisation_energy_eV": 5.94, "electron_affinity_eV": 3.06, "ionisation_energy_hse06_eV": 6.18, "electron_affinity_hse06_eV": 2.93, "gap_at_face_eV": 2.88, "tensile_surface_stress_averaged_over_directions_N_per_m": 0.0, "outer_atoms_move_out_from_slab_middle_A": {"Br": -0.11}}, "ground_state": {"method": "r²SCAN+rVV10", "program": "dft", "energy_above_hull_meV_per_atom": 49, "magnetic_order": "none"}, "notes_on_the_results": {"notes": ["The cut breaks 1.4 Pb–Br (3.04 Å) bonds per nm², besides 2.8 H–Br (2.31 to 2.42 Å) contacts, for the two new faces together.", "The values leave out spin–orbit coupling, which takes the crystal's gap from 2.88 to 2.08 eV, and can move both band edges.", "Another cut of this face, which the learned potential puts about as low or lower, wasn't calculated to the end or failed a check."]}, "run_times": {"this_property": ["The learned potential PET-OMat, first guess at the structure, which DFT may not use (50 atoms): 15 s on 4 vCPUs (AMD EPYC).", "The learned potential PET-OMat, screening and relaxations of candidate slabs, 5 runs: from 9 s (at most 128 atoms) to 17 min (at most 128 atoms, 9 faces) on 16 vCPUs, summing to 44 min.", "r²SCAN+rVV10 relaxation in a fixed cell, 11 runs (cell with vacuum): from 52 s (100 atoms, 6 k-points, 7 steps) to 5.4 min (150 atoms, 4 k-points, 16 steps) on 16 vCPUs (Intel Xeon), summing to 35 min.", "r²SCAN+rVV10 single point, 21 runs: from 8 s (50 atoms, 24 k-points) to 2.5 min (250 atoms, 4 k-points, cell with vacuum) on 16 vCPUs, summing to 15 min.", "r²SCAN+rVV10 single point with band energies, 7 runs: from 8 s (50 atoms, 12 k-points, bands at 1 k-point) to 5.1 min (250 atoms, 4 k-points, bands at 14 k-points, cell with vacuum) on 16 vCPUs (Intel Xeon), summing to 19 min.", "HSE06 single point with band energies (50 atoms, 18 k-points, bands at 1 k-point): 34 s on 32 vCPUs (Intel Xeon).", "HSE06 single point, 5 runs (cell with vacuum): from 79 s to 2.6 min (both of those: 150 atoms, 2 k-points) on 16 vCPUs, summing to 9.0 min.", "Together these used 33 vCPU-hours.", "These runs were for 6 cuts of its faces together."]}}